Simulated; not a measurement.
{"formula": "ScMnPt2", "space_group": "Pmmm", "property": "magnetocrystalline anisotropy and orbital moments", "method": {"name": "r²SCAN with spin–orbit coupling, in the projected form, by second variation, summed by tetrahedra", "program": "dft", "known_error": "On 20 ferromagnetic metals in our tests, given their measured structures and orders, it had the measured easy direction for 16 and the anisotropy constant within a factor of two for 10, but another order can reverse its sign. r²SCAN has no unique form for spins that can tilt. On 60 random magnets with small cells, in the DFT code but with smearing, older PAW data and coarser k-meshes, the spin–orbit part in its multicollinear form, which we trust less, differed from the projected form's by a median of 21%, and had the other sign for 6. In the projected form, second variation came within 10% of self-consistent runs for 56 of the 58 of those that had both."}, "notes": ["In the calculated order, spins are opposed in all of the Mn–Mn pairs at 3.21 Å and in none at 3.45 Å. The real crystal's pattern can be another.", "With so heavy an element, second variation can be a third off a self-consistent result.", "An element's sites are numbered as they come in the structure.", "The remaining notes are on the crystal's structure and ground state.", "r²SCAN can give a metal moments that are too large, or that the real one lacks, and can choose the wrong order."], "caution": "The crystal's structure or ground state is in some doubt; see the notes after the results.", "structure": {"cell": {"a": 3.211, "b": 3.455, "c": 5.87}, "sites": [["Sc", "1a", 0, 0, 0], ["Mn", "1c", 0, 0, 0.5], ["Pt", "2t", 0.5, 0.5, 0.2594]], "relaxed_in": "r²SCAN", "starting_structure": "a calculated one from the Alexandria database"}, "values": {"anisotropy_constant_MJ_per_m3": 2.16, "anisotropy_energy_meV_per_magnetic_atom": 0.88, "easy_axis": "c", "hard_axis": "a", "direction_is_clear_of_the_k_point_error": true, "orbital_moments_μB": {"spins along c": {"Sc": -0.013, "Mn": 0.001}, "spins along b": {"Sc": -0.01, "Mn": 0.015}}}, "ground_state": {"method": "r²SCAN", "program": "dft", "energy_above_hull_meV_per_atom": 26, "magnetic_order": "antiferromagnetic"}, "notes_on_the_results": {"notes": ["Spin–orbit coupling is added to the collinear state by second variation. In r²SCAN the spin moments within atomic spheres are Sc ±0.08, Mn ±4.18 μB.", "The easiest direction is c. Spins along b cost 0.88 meV per magnetic atom more, and along a, the hardest, 3.16. The barrier between the first two is K = 2.16 MJ/m³, to within about 0.08 from the k-points and how they are summed.", "In meV per magnetic atom, the energy along b less that along c is made of +0.94 from spin–orbit coupling in second variation with smearing, −0.02 from removing the smearing and −0.05 from the dipolar fields between the atoms (without a sample's shape). Half the change in each element's spin–orbit energy is Sc +0.01, Mn +0.06, Pt +0.74. That splits what two elements cause together equally between them, and would add up to the first part if second order were exact.", "Orbital moments are means over a site's atoms, projected on orthogonalised (Löwdin) atomic orbitals, in second variation, and positive where parallel to the atom's spin.", "The dipolar part is summed over the spin density of the run without spin–orbit coupling. It leaves out each atom's field on itself, taking an atom to be all the points that lie nearest to it.", "In its projected form, r²SCAN sees the spin density only along the direction that is being tested, so a tilt of the spins away from that direction has no exchange field.", "The finest k-mesh has 10,206 points. The directions' energies are summed on it by tetrahedra, which have no smearing but converge more slowly with the k-mesh. The density, the spin and orbital moments and the elements' shares have a Gaussian smearing of 0.1 eV. The PAW data and the cutoff, of 627 eV, are the defaults of the DFT code.", "The anisotropy is for 0 K, and includes the dipolar energy. We haven't tested the orbital moments against measurements. The anisotropy belongs to the distorted crystal, and can be quite different in space group P4/mmm, with which the relaxation began.", "The remaining notes are on the crystal's structure and ground state.", "The crystal's relaxation began in space group P4/mmm with 4 atoms in the primitive cell, and didn't keep that symmetry.", "The crystal lies 26 meV per atom above another structure of this formula, one from OQMD in space group P4/mmm.", "Against the structure on which the magnetic orders were first compared, the lowest one's relaxation strains the crystal by up to 3.8%."]}, "run_times": {"this_property": ["r²SCAN single point (8 atoms, 378 k-points, spin-polarised): 26 s on 4 vCPUs (Intel Xeon).", "NumPy and SciPy, dipolar sum over the spin density: 3 s on 4 vCPUs (Intel Xeon).", "r²SCAN single point with force-theorem magnetic anisotropy, continued from the converged state, 2 runs (8 atoms, 378 k-points, spin-polarised): 4.7 min (3,024-point k-mesh for the non-self-consistent bands) and 11 min (10,206-point k-mesh for the non-self-consistent bands) on 4 vCPUs (Intel Xeon).", "Together these used 63 vCPU-minutes."]}}